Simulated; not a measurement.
{"formula": "Ge4SeS3", "space_group": "Pm", "property": "shifts of the vibrations at Γ with pressure", "method": {"name": "harmonic modes at Γ, from force constants by displacements in r²SCAN+rVV10, in cells with 2% less and more volume, with the shape and atoms relaxed", "program": "The DFT code, with our own scripts for the modes and their slopes", "known_error": "In our tests on 14 insulators without moments, half of 62 measured slopes, all under 10 cm⁻¹ per GPa, were met within 0.4, and nine in ten within 1.1."}, "notes": ["A Grüneisen parameter is −d ln ν/d ln V, and a slope is that times the frequency over the bulk modulus, both at zero pressure and 0 K.", "A line whose frequency is imaginary or zero is given no shift.", "Under 50 cm⁻¹ neither a Grüneisen parameter nor a slope counts as a value, since a small error in the forces can change them much.", "In our tests, two codes' Grüneisen parameters differed by up to 0.15 for lines above 170 cm⁻¹, and mostly by up to 0.4 for those from 90 to 150, and none under 90 was compared. For a line near 90 cm⁻¹ that pressure softens fast, they were −5.9 and −4.4.", "Polar modes are taken at their transverse frequencies.", "The cell's angles change too, so the axes' changes needn't add up to the volume's.", "A negative frequency is an imaginary one."], "caution": "Some of these results are doubtful; see the notes after them.", "structure": {"cell": {"a": 4.626, "b": 3.655, "c": 10.96, "beta": 90.07}, "sites": [["Ge", "1a", 0, 0, 0], ["Ge", "1a", 0.4955, 0, 0.3824], ["Ge", "1b", -0.0785, 0.5, 0.4843], ["Ge", "1b", 0.4126, 0.5, 0.8984], ["Se", "1a", 0.7201, 0, 0.8028], ["S", "1a", 0.2169, 0, 0.5641], ["S", "1b", 0.1998, 0.5, 0.3031], ["S", "1b", 0.6994, 0.5, 0.0768]], "relaxed_in": "r²SCAN+rVV10", "starting_structure": "a calculated one from the Open Quantum Materials Database"}, "values": {"highest_mode_slope_cm-1_per_GPa": 6.5, "highest_mode_gruneisen_parameter": 0.42, "least_gruneisen_parameter_of_modes_from_50_cm-1": 0.08, "modes": [{"frequency_cm-1": -26, "symmetry": "A″", "allowed_in": "Raman and infrared", "gruneisen_parameter": null, "slope_cm-1_per_GPa": null, "kinetic_energy_and_motion": "Ge 61%, S 24%"}, {"frequency_cm-1": 50, "symmetry": "A′", "allowed_in": "Raman and infrared", "gruneisen_parameter": null, "slope_cm-1_per_GPa": null, "kinetic_energy_and_motion": "Ge 67%, S 20%"}, {"frequency_cm-1": 51, "symmetry": "A′", "allowed_in": "Raman and infrared", "gruneisen_parameter": 4.2, "slope_cm-1_per_GPa": 10.1, "kinetic_energy_and_motion": "Ge 68%, S 18%"}, {"frequency_cm-1": 81, "symmetry": "A′", "allowed_in": "Raman and infrared", "gruneisen_parameter": 0.2, "slope_cm-1_per_GPa": 0.9, "kinetic_energy_and_motion": "Ge 76%"}, {"frequency_cm-1": 91, "symmetry": "A′", "allowed_in": "Raman and infrared", "gruneisen_parameter": 0.5, "slope_cm-1_per_GPa": 2.3, "kinetic_energy_and_motion": "Ge 85%"}, {"frequency_cm-1": 106, "symmetry": "A″", "allowed_in": "Raman and infrared", "gruneisen_parameter": 0.6, "slope_cm-1_per_GPa": 2.9, "kinetic_energy_and_motion": "Ge 85%"}, {"frequency_cm-1": 110, "symmetry": "A″", "allowed_in": "Raman and infrared", "gruneisen_parameter": 0.6, "slope_cm-1_per_GPa": 2.9, "kinetic_energy_and_motion": "Ge 97%"}, {"frequency_cm-1": 161, "symmetry": "A′", "allowed_in": "Raman and infrared", "gruneisen_parameter": 0.5, "slope_cm-1_per_GPa": 3.8, "kinetic_energy_and_motion": "Ge 59%, Se 27%"}, {"frequency_cm-1": 162, "symmetry": "A″", "allowed_in": "Raman and infrared", "gruneisen_parameter": 0.6, "slope_cm-1_per_GPa": 4.4, "kinetic_energy_and_motion": "Ge 50%, Se 50%; stretches Ge–Se"}, {"frequency_cm-1": 180, "symmetry": "A′", "allowed_in": "Raman and infrared", "gruneisen_parameter": 0.38, "slope_cm-1_per_GPa": 3.3, "kinetic_energy_and_motion": "Ge 74%, S 23%"}, {"frequency_cm-1": 189, "symmetry": "A″", "allowed_in": "Raman and infrared", "gruneisen_parameter": 0.71, "slope_cm-1_per_GPa": 6.4, "kinetic_energy_and_motion": "S 68%, Ge 32%; stretches Ge–S"}, {"frequency_cm-1": 195, "symmetry": "A′", "allowed_in": "Raman and infrared", "gruneisen_parameter": 0.63, "slope_cm-1_per_GPa": 5.8, "kinetic_energy_and_motion": "Se 54%, Ge 44%; stretches Ge–Se"}, {"frequency_cm-1": 203, "symmetry": "A″", "allowed_in": "Raman and infrared", "gruneisen_parameter": 0.7, "slope_cm-1_per_GPa": 6.7, "kinetic_energy_and_motion": "S 86%; stretches Ge–S"}, {"frequency_cm-1": 230, "symmetry": "A″", "allowed_in": "Raman and infrared", "gruneisen_parameter": 0.67, "slope_cm-1_per_GPa": 7.4, "kinetic_energy_and_motion": "S 98%; stretches Ge–S"}, {"frequency_cm-1": 239, "symmetry": "A′", "allowed_in": "Raman and infrared", "gruneisen_parameter": 0.2, "slope_cm-1_per_GPa": 2.3, "kinetic_energy_and_motion": "Ge 57%, Se 38%; stretches Ge–Se"}, {"frequency_cm-1": 269, "symmetry": "A′", "allowed_in": "Raman and infrared", "gruneisen_parameter": 0.43, "slope_cm-1_per_GPa": 5.5, "kinetic_energy_and_motion": "S 70%, Ge 29%; stretches Ge–S"}, {"frequency_cm-1": 280, "symmetry": "A′", "allowed_in": "Raman and infrared", "gruneisen_parameter": 0.64, "slope_cm-1_per_GPa": 8.5, "kinetic_energy_and_motion": "S 76%, Ge 24%; stretches Ge–S"}, {"frequency_cm-1": 292, "symmetry": "A′", "allowed_in": "Raman and infrared", "gruneisen_parameter": 0.8, "slope_cm-1_per_GPa": 11.1, "kinetic_energy_and_motion": "S 82%, Ge 18%; stretches Ge–S"}, {"frequency_cm-1": 298, "symmetry": "A′", "allowed_in": "Raman and infrared", "gruneisen_parameter": 0.08, "slope_cm-1_per_GPa": 1.1, "kinetic_energy_and_motion": "S 70%, Ge 29%; stretches Ge–S"}, {"frequency_cm-1": 311, "symmetry": "A′", "allowed_in": "Raman and infrared", "gruneisen_parameter": 0.21, "slope_cm-1_per_GPa": 3.2, "kinetic_energy_and_motion": "S 74%, Ge 26%; stretches Ge–S"}, {"frequency_cm-1": 322, "symmetry": "A′", "allowed_in": "Raman and infrared", "gruneisen_parameter": 0.42, "slope_cm-1_per_GPa": 6.5, "kinetic_energy_and_motion": "S 80%, Ge 19%; stretches Ge–S"}], "bulk_modulus_GPa": 21, "percent_change_of_axes_for_1_percent_of_volume": {"a": 0.05, "b": 0.15, "c": 0.81}}, "ground_state": {"method": "r²SCAN+rVV10", "program": "dft", "energy_above_hull_meV_per_atom": 74, "magnetic_order": "none"}, "notes_on_the_results": {"notes": ["The lowest frequency is too near zero to tell whether the crystal would distort, since for such a vibration a real one under 27 cm⁻¹ can't be told from an imaginary one.", "Its harmonic spectrum, by frozen waves, has a mode of 26i cm⁻¹ at Γ, so the crystal may distort at 0 K, and all of this is for the undistorted structure.", "The remaining notes are on the crystal's structure and ground state.", "The crystal's relaxation moved far from the starting structure.", "At its size, the gap in r²SCAN+rVV10 is typically 20 to 40% too narrow, by our tests, and can be under half the real one."]}, "run_times": {"this_property": ["r²SCAN+rVV10 relaxation in a fixed cell, 7 runs (8 atoms, 192 k-points): from 10 s (1 step) to 22 s (6 steps) on 16 vCPUs (AMD EPYC), summing to 1.9 min.", "r²SCAN+rVV10 finite-difference Γ-point phonons with their ground state, 4 runs (8 atoms): from 2.1 min (120 k-points) to 5.3 min (480 k-points) on 16 vCPUs (AMD EPYC), summing to 17 min.", "Together these used 5.0 vCPU-hours."]}}